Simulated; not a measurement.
{"formula": "Cs2LiEuI6", "space_group": "Fm-3m", "property": "band gap", "method": {"name": "HSE06, without phonons or spin–orbit coupling", "program": "our DFT code", "known_error": "In our tests on three rock-salt chalcogenides of divalent europium, HSE06's gap was 1 to 1.5 eV narrower than the measured one, and we have no test on its other compounds."}, "notes": ["The least direct gap is taken within one spin.", "With divalent europium this gap depends on the code: VASP's is usually about 0.3 eV narrower than our DFT code's.", "Spin–orbit coupling, which is left out, may narrow or close this gap.", "In our tests on 207 iodides, it took 0.2 eV off the gap in the median, and up to 0.5.", "HSE06 with spin–orbit coupling isn't set up here for magnets.", "The remaining notes are on the crystal's structure and ground state.", "r²SCAN can make the volume of a compound of divalent Eu 5% too small."], "caution": "The crystal's structure or ground state is in some doubt; see the notes after the results.", "values": {"band_gap_eV": 0.28, "gap_type": "indirect", "valence_top_at": "Γ", "conduction_bottom_at": "L", "least_direct_gap_eV": 0.46, "least_direct_gap_at": "X", "band_gap_with_spin_orbit_eV": null}, "structure": {"cell": {"a": 11.958}, "sites": [["Cs", "8c", 0.25, 0.25, 0.25], ["Li", "4a", 0, 0, 0], ["Eu", "4b", 0.5, 0.5, 0.5], ["I", "24e", 0.243, 0, 0]], "relaxed_in": "r²SCAN+rVV10", "starting_structure": "a guess, made by putting other elements into another crystal's structure, and relaxing or resizing it with learned potentials"}, "ground_state": {"method": "r²SCAN+rVV10", "program": "our DFT code", "energy_above_hull_meV_per_atom": 13, "band_gap_eV": 0.0, "band_gap_with_spin_orbit_eV": 0.0, "magnetic_order": "ferromagnetic"}, "notes_on_the_results": {"notes": ["Both edges belong to the majority spin.", "The remaining notes are on the crystal's structure and ground state.", "A distortion to a lower symmetry strains the crystal by up to 1.5%, which is averaged out in the structure that is given.", "r²SCAN puts europium's filled 4f states too high, which often closes a gap, and then makes its magnetic order unreliable. In that functional the crystal's electrons nearly fill whole bands, so the real one may well be a semiconductor.", "r²SCAN+rVV10 can choose the wrong magnetic order in a metal."]}, "run_times": {"this_property": ["Our DFT code, HSE06 single point with band energies, 2 runs (10 atoms, 50 k-points, spin-polarised): 2.1 min (bands at 6 k-points) and 2.6 min (bands at 2 k-points) on 16 vCPUs (Intel Xeon).", "Our DFT code, HSE06 single point with band energies (10 atoms, 50 k-points, bands at 2 k-points, spin-polarised): 1.7 min on 32 vCPUs (Intel Xeon).", "Our DFT code, PBEsol+U single point (10 atoms, 9 k-points, spin-polarised): 23 s on 4 vCPUs (Intel Xeon).", "Our DFT code, PBEsol+U search for the lowest filling of the orbitals (10 atoms, 9 k-points, spin-polarised, light settings): 31 s on 4 vCPUs (AMD EPYC).", "Our DFT code, PBEsol+U single point (10 atoms, 9 k-points, spin-polarised): 6 s on 4 vCPUs (AMD EPYC).", "Together these used 2.2 vCPU-hours."]}}